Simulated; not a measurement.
{"material": "amorphous Al₂O₃ on Si", "family": "amorphous oxides melted in DFT on cubic channels", "design": {"channel": "Si", "host": "Al", "guest": null, "share": 0.2, "nitrogen": 0}, "what": "one periodic stack of amorphous Al₂O₃ and Si(001), with two interfaces", "formula": "Al54O97Si88", "method": "A stack is periodic, with two abrupt interfaces on Si(001), and has no native oxide, interlayer, hydrogen or fixed charge. The insulator has just enough extra anions to take the electrons of the faces' cut bonds. The insulator was first melted and quenched between the faces by the learned potential PET-MAD. It was melted again by Langevin dynamics in r²SCAN (420 eV, Γ point, steps of 3 fs, every mass set to 25 u), for 3.6 ps at 4500 K, and cooled over 8.1 ps. The channel was held as the potential had left it, and its outer three planes were freed below 1100 K. Then r²SCAN relaxed it for up to about eight steps at one k-point, with the channel's inner planes held, and lined up the two sides by the potentials at their atoms. The insulator's edges are medians over 6 cells of the glass alone, which PET-MAD quenched and r²SCAN relaxed. They are from PBE0 with 1/ε∞ of exact exchange, in one snapshot of PET-MAD's zero-point and 300 K vibrations. The channel's edges are HSE06's at r²SCAN's lattice, with the valence edge raised as spin–orbit coupling raises r²SCAN's. The code is our DFT code, but for the channel's lattice and spin–orbit shift and the glass's ε∞, which are VASP's.", "check_against_measurements": {"summary": "This method failed its check, on eight pairs whose measured values were already known, all by internal photoemission in one group. The insulator's conduction edge over the channel's valence edge was 0.46 eV off about its mean miss (root mean square), where 0.35 was asked. The same stacks gave about 0.6 without the DFT melt, and one value for every pair would give 0.22. The edge lay 0.4 eV too low on silicon, on average, with ZrO₂'s 0.9 eV too low, and 0.4 eV too high on Ge and GaAs. Barriers for holes weren't scored. The channel's gap, which the barrier for electrons subtracts, is unchecked, as are the density, the permittivity and the bonds.", "properties": {}}, "caveats": ["The channel's faces keep much of the shape that the potential gave them. In trials, about three quarters of silicon's bonds to the insulator outlasted the DFT melt, and a third of Ge's and GaAs's. A silica-rich glass may melt only in part, as half or more of a silica layer's bonds outlasted it too.", "A stack has a gap if r²SCAN gives it over 0.3 eV at its one k-point. The others are averaged in, and the mean is unsound if they are the majority.", "By our own rule, a cell is partly crystallised if its cations' strongest Bragg peak is over half a perfect crystal's. Glassy ones have 0.15 to 0.4 of it, and some lie between.", "The hybrid's gaps of these glasses can miss those of real films by about 2 eV either way. Silica's is 9.9 eV against a measured 8.9 (Afanas'ev and Stesmans, 2000)."], "against_photoemission": "In this design's mean, the insulator's conduction edge over the channel's valence edge is 0.46 eV below the median of 4 series of measurements (whose values span 0.6 eV), and the barrier for holes is 1.09 eV above the median of 6 series of measurements (whose values span 1.0 eV). Without the DFT melt, the insulator's conduction edge over the channel's valence edge is 1.12 eV below the median of 4 series of measurements (whose values span 0.6 eV), and the barrier for holes is 1.76 eV above the median of 6 series of measurements (whose values span 1.0 eV).", "this_stack": {"electron_barrier_ev": 1.017, "hole_barrier_ev": null, "r2scan_gap_at_one_k_point_ev": 0.228}, "mean_of_all_stacks": {"electron_barrier_ev": 1.792, "hole_barrier_ev": null, "percent_with_a_gap": 70.0}, "partly_crystallised": false, "strongest_bragg_peak_of_the_cations": 0.228, "mean_atom_of_the_channel_faces": {"bonds_to_insulator_anions": 2.062, "bonds_to_insulator_cations": 0.062, "bonds_along_the_face": 0.0, "share_with_under_four_bonds": 0.0}, "largest_force_left_ev_angstrom": 0.047, "without_the_dft_melt": {"electron_barrier_ev": null, "hole_barrier_ev": null, "why_null": "On silicon, melts by this potential put the conduction edges of Al₂O₃, AlN and ZrO₂ 0.9 to 1.7 eV below those from internal photoemission, so such melts' barriers are left null where the cations are mostly Al or mostly Zr."}, "share_of_face_bonds_that_outlasted_the_dft_melt": 0.88, "share_of_insulator_bonds_that_outlasted_it": 0.14, "oxygen_oxygen_bonds": 0, "structure_from_learned_potential": {"lattice_angstrom": [[10.88, 0.0, 0.0], [0.0, 10.88, 0.0], [0.0, 0.0, 31.202]], "sites_fractional": [["Si", 0.0259, 0.0151, 0.4366], ["Si", 0.2151, 0.2406, 0.4445], ["Si", 0.0214, 0.5354, 0.4356], ["Si", 0.2443, 0.7248, 0.4335], ["Si", 0.5166, 0.0067, 0.4379], ["Si", 0.7341, 0.2297, 0.4336], ["Si", 0.5294, 0.5176, 0.4317], ["Si", 0.733, 0.7308, 0.4357], ["Si", 0.1212, 0.3782, 0.3952], ["Si", 0.3712, 0.132, 0.4001], ["Si", 0.1343, 0.8745, 0.3934], ["Si", 0.3798, 0.6177, 0.3894], ["Si", 0.6327, 0.3742, 0.3902], ["Si", 0.8798, 0.1201, 0.3931], ["Si", 0.6248, 0.8727, 0.3924], ["Si", 0.8772, 0.6318, 0.3914], ["Si", 0.9994, 0.2523, 0.3498], ["Si", 0.2556, 0.0051, 0.3509], ["Si", 0.0033, 0.756, 0.3488], ["Si", 0.2485, 0.4949, 0.3487], ["Si", 0.4972, 0.2487, 0.3507], ["Si", 0.7508, 0.9994, 0.3491], ["Si", 0.4992, 0.7509, 0.348], ["Si", 0.7561, 0.502, 0.348], ["Si", 0.125, 0.125, 0.3051], ["Si", 0.375, 0.375, 0.3051], ["Si", 0.125, 0.625, 0.3051], ["Si", 0.375, 0.875, 0.3051], ["Si", 0.625, 0.125, 0.3051], ["Si", 0.875, 0.375, 0.3051], ["Si", 0.625, 0.625, 0.3051], ["Si", 0.875, 0.875, 0.3051], ["Si", 0.0, 0.0, 0.2615], ["Si", 0.25, 0.25, 0.2615], ["Si", 0.0, 0.5, 0.2615], ["Si", 0.25, 0.75, 0.2615], ["Si", 0.5, 0.0, 0.2615], ["Si", 0.75, 0.25, 0.2615], ["Si", 0.5, 0.5, 0.2615], ["Si", 0.75, 0.75, 0.2615], ["Si", 0.125, 0.375, 0.2179], ["Si", 0.375, 0.125, 0.2179], ["Si", 0.125, 0.875, 0.2179], ["Si", 0.375, 0.625, 0.2179], ["Si", 0.625, 0.375, 0.2179], ["Si", 0.875, 0.125, 0.2179], ["Si", 0.625, 0.875, 0.2179], ["Si", 0.875, 0.625, 0.2179], ["Si", 0.0, 0.25, 0.1743], ["Si", 0.25, 0.0, 0.1743], ["Si", 0.0, 0.75, 0.1743], ["Si", 0.25, 0.5, 0.1743], ["Si", 0.5, 0.25, 0.1743], ["Si", 0.75, 0.0, 0.1743], ["Si", 0.5, 0.75, 0.1743], ["Si", 0.75, 0.5, 0.1743], ["Si", 0.125, 0.125, 0.1308], ["Si", 0.375, 0.375, 0.1308], ["Si", 0.125, 0.625, 0.1308], ["Si", 0.375, 0.875, 0.1308], ["Si", 0.625, 0.125, 0.1308], ["Si", 0.875, 0.375, 0.1308], ["Si", 0.625, 0.625, 0.1308], ["Si", 0.875, 0.875, 0.1308], ["Si", 0.0005, 0.003, 0.0859], ["Si", 0.2418, 0.2564, 0.0857], ["Si", 0.0006, 0.5031, 0.0863], ["Si", 0.2525, 0.7495, 0.0852], ["Si", 0.498, 0.0032, 0.0859], ["Si", 0.7462, 0.2524, 0.0851], ["Si", 0.5001, 0.5042, 0.0863], ["Si", 0.7465, 0.7547, 0.0897], ["Si", 0.1277, 0.389, 0.0387], ["Si", 0.3719, 0.1344, 0.0425], ["Si", 0.1194, 0.869, 0.041], ["Si", 0.3899, 0.638, 0.0404], ["Si", 0.6227, 0.3835, 0.0403], ["Si", 0.8805, 0.1339, 0.0416], ["Si", 0.6356, 0.8844, 0.0449], ["Si", 0.8663, 0.63, 0.0469], ["Si", 0.967, 0.2935, 0.9982], ["Si", 0.2492, 0.9987, 0.0034], ["Si", 0.9642, 0.764, 0.0005], ["Si", 0.2813, 0.4993, 0.9969], ["Si", 0.4742, 0.2804, 0.9982], ["Si", 0.7775, 0.9872, 0.9993], ["Si", 0.548, 0.7447, 0.9973], ["Si", 0.7507, 0.5152, 0.9971], ["O", 0.9385, 0.2599, 0.658], ["O", 0.8009, 0.6789, 0.7162], ["O", 0.8716, 0.721, 0.8812], ["O", 0.2269, 0.2965, 0.4922], ["Al", 0.219, 0.0006, 0.5978], ["Al", 0.4399, 0.7578, 0.8535], ["Al", 0.2816, 0.914, 0.6877], ["O", 0.8923, 0.0192, 0.6773], ["O", 0.4191, 0.7072, 0.6166], ["O", 0.7222, 0.0403, 0.9549], ["Al", 0.5175, 0.3653, 0.7833], ["Al", 0.9978, 0.7999, 0.5945], ["O", 0.4537, 0.3441, 0.7345], ["Al", 0.917, 0.6019, 0.9189], ["O", 0.6209, 0.5588, 0.6146], ["O", 0.2802, 0.5303, 0.5269], ["O", 0.1705, 0.0474, 0.869], ["O", 0.8646, 0.2932, 0.8008], ["Al", 0.0494, 0.3656, 0.6809], ["Al", 0.241, 0.9286, 0.9013], ["O", 0.245, 0.7542, 0.677], ["O", 0.3917, 0.8878, 0.8841], ["Al", 0.7327, 0.6943, 0.8509], ["Al", 0.7941, 0.318, 0.677], ["Al", 0.6628, 0.1485, 0.5058], ["O", 0.071, 0.0556, 0.612], ["O", 0.5235, 0.8337, 0.956], ["Al", 0.1, 0.9329, 0.7695], ["O", 0.1604, 0.8334, 0.5937], ["O", 0.7035, 0.9227, 0.7333], ["O", 0.9874, 0.6518, 0.5724], ["O", 0.7843, 0.7866, 0.4804], ["O", 0.0416, 0.4324, 0.5575], ["O", 0.7816, 0.5217, 0.9386], ["O", 0.7325, 0.0122, 0.5245], ["Al", 0.0293, 0.7539, 0.8654], ["O", 0.4125, 0.8677, 0.557], ["O", 0.3206, 0.7683, 0.4748], ["O", 0.1367, 0.966, 0.7063], ["O", 0.8756, 0.8785, 0.9851], ["O", 0.8616, 0.3985, 0.9978], ["O", 0.4803, 0.9846, 0.8061], ["Al", 0.681, 0.4335, 0.9027], ["Al", 0.8521, 0.9056, 0.5087], ["Al", 0.2109, 0.6847, 0.7256], ["O", 0.4245, 0.4542, 0.8162], ["O", 0.992, 0.6787, 0.9592], ["Al", 0.757, 0.0544, 0.7052], ["O", 0.0414, 0.3534, 0.7402], ["Al", 0.9956, 0.9012, 0.6901], ["Al", 0.7288, 0.9516, 0.5789], ["O", 0.669, 0.4316, 0.7696], ["O", 0.9705, 0.7721, 0.654], ["Al", 0.2604, 0.7234, 0.6205], ["O", 0.7718, 0.5593, 0.5431], ["O", 0.0142, 0.08, 0.7877], ["O", 0.6252, 0.1151, 0.4493], ["Al", 0.9106, 0.2456, 0.9018], ["Al", 0.3957, 0.3794, 0.868], ["Al", 0.5346, 0.6462, 0.652], ["O", 0.2105, 0.8052, 0.7629], ["Al", 0.8569, 0.4389, 0.8297], ["Al", 0.3297, 0.5874, 0.8032], ["O", 0.9598, 0.3815, 0.8708], ["O", 0.5291, 0.2111, 0.9572], ["O", 0.8157, 0.4588, 0.7007], ["O", 0.5602, 0.5787, 0.7051], ["Al", 0.2816, 0.4224, 0.6275], ["O", 0.1243, 0.1221, 0.4486], ["O", 0.257, 0.9892, 0.9529], ["Al", 0.5543, 0.3988, 0.6155], ["Al", 0.933, 0.1123, 0.6306], ["O", 0.0641, 0.6105, 0.7226], ["O", 0.6533, 0.8004, 0.5818], ["O", 0.1361, 0.2716, 0.821], ["O", 0.1608, 0.7885, 0.897], ["O", 0.028, 0.8736, 0.8274], ["Al", 0.454, 0.0202, 0.543], ["O", 0.266, 0.3326, 0.5805], ["O", 0.2436, 0.0197, 0.7892], ["O", 0.5815, 0.0585, 0.8857], ["O", 0.9544, 0.8619, 0.7435], ["O", 0.2088, 0.5689, 0.6156], ["O", 0.4904, 0.9465, 0.4875], ["O", 0.5672, 0.8094, 0.6617], ["Al", 0.2206, 0.6096, 0.9025], ["Al", 0.2436, 0.1414, 0.8288], ["Al", 0.4041, 0.2469, 0.567], ["O", 0.4908, 0.4026, 0.562], ["Al", 0.614, 0.1436, 0.627], ["O", 0.6153, 0.0601, 0.6771], ["O", 0.9605, 0.5008, 0.4806], ["Al", 0.3639, 0.9011, 0.7795], ["O", 0.3326, 0.9539, 0.6367], ["Al", 0.0151, 0.2414, 0.7832], ["O", 0.318, 0.0926, 0.5631], ["O", 0.3363, 0.6366, 0.8631], ["Al", 0.6537, 0.6416, 0.5644], ["O", 0.9283, 0.5371, 0.7957], ["O", 0.8845, 0.8834, 0.5659], ["O", 0.7676, 0.2095, 0.7226], ["O", 0.746, 0.2792, 0.9073], ["O", 0.5188, 0.6526, 0.5286], ["Al", 0.8044, 0.8033, 0.7541], ["O", 0.477, 0.4493, 0.473], ["O", 0.3848, 0.2138, 0.8459], ["O", 0.9736, 0.9631, 0.4812], ["O", 0.9927, 0.2503, 0.9493], ["O", 0.4833, 0.2373, 0.6164], ["Al", 0.5009, 0.853, 0.6068], ["O", 0.7792, 0.0901, 0.6086], ["Al", 0.0551, 0.5051, 0.7656], ["O", 0.4255, 0.4673, 0.6513], ["O", 0.5962, 0.7692, 0.8728], ["O", 0.7378, 0.5202, 0.8567], ["O", 0.2003, 0.3613, 0.6691], ["Al", 0.9224, 0.5365, 0.5325], ["O", 0.9155, 0.1104, 0.8737], ["Al", 0.1172, 0.4242, 0.8521], ["O", 0.6798, 0.305, 0.6394], ["O", 0.5279, 0.4076, 0.8961], ["O", 0.5666, 0.0083, 0.5929], ["Al", 0.4401, 0.7872, 0.5095], ["O", 0.1313, 0.6333, 0.4464], ["O", 0.6385, 0.6295, 0.9864], ["Al", 0.4229, 0.4783, 0.7093], ["O", 0.2474, 0.4272, 0.8846], ["O", 0.7453, 0.7374, 0.7988], ["Al", 0.5459, 0.9032, 0.9066], ["Al", 0.7303, 0.2771, 0.7721], ["O", 0.5193, 0.1678, 0.5304], ["O", 0.4107, 0.7436, 0.7988], ["O", 0.3711, 0.3825, 0.9833], ["Al", 0.4362, 0.5088, 0.5228], ["O", 0.7605, 0.2592, 0.4841], ["O", 0.2427, 0.5802, 0.9558], ["Al", 0.5611, 0.9201, 0.7016], ["Al", 0.0169, 0.0293, 0.8446], ["Al", 0.0579, 0.5336, 0.6013], ["O", 0.3206, 0.573, 0.7408], ["Al", 0.5177, 0.1118, 0.8347], ["Al", 0.1927, 0.4004, 0.5337], ["O", 0.1719, 0.5196, 0.8053], ["O", 0.9902, 0.5039, 0.6513], ["O", 0.4107, 0.9187, 0.7232], ["O", 0.6005, 0.2287, 0.8028], ["Al", 0.9326, 0.6245, 0.6856], ["Al", 0.7067, 0.5459, 0.7289], ["O", 0.0621, 0.5875, 0.8814], ["O", 0.6255, 0.6288, 0.4454], ["Al", 0.6482, 0.1557, 0.9267]]}, "structure_after_r2scan_melt": {"lattice_angstrom": [[10.88, 0.0, 0.0], [0.0, 10.88, 0.0], [0.0, 0.0, 31.202]], "sites_fractional": [["Si", 0.0289, 0.0192, 0.4412], ["Si", 0.2306, 0.2296, 0.4393], ["Si", 0.008, 0.5418, 0.4384], ["Si", 0.2459, 0.7217, 0.4376], ["Si", 0.5342, 0.0294, 0.4384], ["Si", 0.7507, 0.2326, 0.4395], ["Si", 0.5354, 0.5262, 0.435], ["Si", 0.7277, 0.7418, 0.431], ["Si", 0.1144, 0.3761, 0.3984], ["Si", 0.3809, 0.131, 0.3959], ["Si", 0.1365, 0.8738, 0.3976], ["Si", 0.3843, 0.6209, 0.3926], ["Si", 0.6396, 0.3765, 0.3951], ["Si", 0.8852, 0.1195, 0.3951], ["Si", 0.6196, 0.8851, 0.3906], ["Si", 0.8741, 0.6355, 0.3893], ["Si", 0.0006, 0.2526, 0.3508], ["Si", 0.2549, 0.0039, 0.3515], ["Si", 0.0077, 0.7589, 0.3489], ["Si", 0.2465, 0.4925, 0.351], ["Si", 0.5067, 0.2568, 0.3506], ["Si", 0.7547, 0.0017, 0.3492], ["Si", 0.4966, 0.7558, 0.3483], ["Si", 0.7538, 0.5019, 0.3488], ["Si", 0.125, 0.125, 0.3051], ["Si", 0.375, 0.375, 0.3051], ["Si", 0.125, 0.625, 0.3051], ["Si", 0.375, 0.875, 0.3051], ["Si", 0.625, 0.125, 0.3051], ["Si", 0.875, 0.375, 0.3051], ["Si", 0.625, 0.625, 0.3051], ["Si", 0.875, 0.875, 0.3051], ["Si", 0.0, 0.0, 0.2615], ["Si", 0.25, 0.25, 0.2615], ["Si", 0.0, 0.5, 0.2615], ["Si", 0.25, 0.75, 0.2615], ["Si", 0.5, 0.0, 0.2615], ["Si", 0.75, 0.25, 0.2615], ["Si", 0.5, 0.5, 0.2615], ["Si", 0.75, 0.75, 0.2615], ["Si", 0.125, 0.375, 0.2179], ["Si", 0.375, 0.125, 0.2179], ["Si", 0.125, 0.875, 0.2179], ["Si", 0.375, 0.625, 0.2179], ["Si", 0.625, 0.375, 0.2179], ["Si", 0.875, 0.125, 0.2179], ["Si", 0.625, 0.875, 0.2179], ["Si", 0.875, 0.625, 0.2179], ["Si", 0.0, 0.25, 0.1743], ["Si", 0.25, 0.0, 0.1743], ["Si", 0.0, 0.75, 0.1743], ["Si", 0.25, 0.5, 0.1743], ["Si", 0.5, 0.25, 0.1743], ["Si", 0.75, 0.0, 0.1743], ["Si", 0.5, 0.75, 0.1743], ["Si", 0.75, 0.5, 0.1743], ["Si", 0.125, 0.125, 0.1308], ["Si", 0.375, 0.375, 0.1308], ["Si", 0.125, 0.625, 0.1308], ["Si", 0.375, 0.875, 0.1308], ["Si", 0.625, 0.125, 0.1308], ["Si", 0.875, 0.375, 0.1308], ["Si", 0.625, 0.625, 0.1308], ["Si", 0.875, 0.875, 0.1308], ["Si", 0.9993, 0.0006, 0.0852], ["Si", 0.2507, 0.2501, 0.0847], ["Si", 0.9974, 0.5003, 0.088], ["Si", 0.2512, 0.7481, 0.0868], ["Si", 0.4969, 0.0068, 0.084], ["Si", 0.7437, 0.2486, 0.084], ["Si", 0.4978, 0.5026, 0.0873], ["Si", 0.7481, 0.7505, 0.0869], ["Si", 0.1185, 0.3774, 0.0434], ["Si", 0.375, 0.1296, 0.038], ["Si", 0.1326, 0.8793, 0.0435], ["Si", 0.3753, 0.6279, 0.0401], ["Si", 0.6241, 0.3844, 0.0435], ["Si", 0.8638, 0.1165, 0.0367], ["Si", 0.6184, 0.8718, 0.0437], ["Si", 0.8704, 0.6156, 0.0453], ["Si", 0.9617, 0.2831, 0.9998], ["Si", 0.2357, 0.0125, 0.9951], ["Si", 0.9844, 0.7561, 0.0073], ["Si", 0.2562, 0.4826, 0.9971], ["Si", 0.4822, 0.2921, 0.9961], ["Si", 0.828, 0.9695, 0.9749], ["Si", 0.5337, 0.7239, 0.996], ["Si", 0.7496, 0.5025, 0.9954], ["O", 0.0045, 0.1969, 0.5489], ["O", 0.9085, 0.4544, 0.7998], ["O", 0.7382, 0.4916, 0.9359], ["O", 0.2996, 0.2796, 0.4823], ["Al", 0.7513, 0.0109, 0.5993], ["Al", 0.4736, 0.6698, 0.8968], ["Al", 0.3959, 0.9142, 0.6846], ["O", 0.5502, 0.268, 0.6365], ["O", 0.3896, 0.896, 0.5563], ["O", 0.7132, 0.9455, 0.9434], ["Al", 0.6638, 0.1716, 0.7708], ["Al", 0.5407, 0.9533, 0.5379], ["O", 0.2977, 0.0249, 0.7005], ["Al", 0.5952, 0.4123, 0.9156], ["O", 0.3486, 0.8477, 0.6354], ["O", 0.4756, 0.4736, 0.4795], ["O", 0.2687, 0.2599, 0.7453], ["O", 0.4491, 0.4182, 0.7991], ["Al", 0.299, 0.6834, 0.7426], ["Al", 0.1408, 0.4902, 0.9038], ["O", 0.5486, 0.9703, 0.6713], ["O", 0.0957, 0.8222, 0.8765], ["Al", 0.6813, 0.6654, 0.8265], ["Al", 0.7841, 0.4477, 0.5954], ["Al", 0.0158, 0.0398, 0.5433], ["O", 0.9095, 0.4545, 0.6337], ["O", 0.4928, 0.7624, 0.9451], ["Al", 0.0998, 0.968, 0.8455], ["O", 0.8655, 0.9928, 0.5605], ["O", 0.6747, 0.7737, 0.7146], ["O", 0.0471, 0.6215, 0.5768], ["O", 0.7869, 0.8169, 0.4699], ["O", 0.1899, 0.398, 0.5982], ["O", 0.8674, 0.3943, 0.9906], ["O", 0.4856, 0.2971, 0.5514], ["Al", 0.9804, 0.8108, 0.9154], ["O", 0.5009, 0.6801, 0.5555], ["O", 0.2984, 0.7517, 0.4852], ["O", 0.9333, 0.8248, 0.7305], ["O", 0.8639, 0.8486, 0.0027], ["O", 0.0021, 0.217, 0.9558], ["O", 0.344, 0.7652, 0.882], ["Al", 0.2969, 0.5061, 0.8044], ["Al", 0.8377, 0.8818, 0.5164], ["Al", 0.9233, 0.9054, 0.6776], ["O", 0.6938, 0.3457, 0.7805], ["O", 0.0215, 0.7174, 0.9583], ["Al", 0.6121, 0.1401, 0.669], ["O", 0.0077, 0.2131, 0.755], ["Al", 0.5547, 0.7749, 0.7552], ["Al", 0.6005, 0.2318, 0.5822], ["O", 0.7419, 0.5288, 0.7337], ["O", 0.3147, 0.6728, 0.7982], ["Al", 0.9708, 0.204, 0.6994], ["O", 0.6775, 0.8563, 0.5478], ["O", 0.1138, 0.2236, 0.6697], ["O", 0.634, 0.14, 0.4503], ["Al", 0.8338, 0.58, 0.899], ["Al", 0.2145, 0.7361, 0.844], ["Al", 0.4363, 0.706, 0.611], ["O", 0.05, 0.6697, 0.8013], ["Al", 0.0374, 0.5249, 0.8252], ["Al", 0.819, 0.4855, 0.6793], ["O", 0.3513, 0.2219, 0.8524], ["O", 0.5532, 0.2929, 0.9502], ["O", 0.0208, 0.8016, 0.6442], ["O", 0.5063, 0.428, 0.7116], ["Al", 0.2504, 0.1702, 0.6978], ["O", 0.1317, 0.1242, 0.4556], ["O", 0.3187, 0.9385, 0.9594], ["Al", 0.4263, 0.3444, 0.5046], ["Al", 0.0379, 0.477, 0.6028], ["O", 0.7514, 0.536, 0.8508], ["O", 0.9469, 0.0548, 0.688], ["O", 0.419, 0.7795, 0.7208], ["O", 0.2032, 0.5682, 0.8563], ["O", 0.1443, 0.0643, 0.892], ["Al", 0.3609, 0.7393, 0.5344], ["O", 0.6067, 0.0678, 0.5716], ["O", 0.9536, 0.976, 0.8183], ["O", 0.6216, 0.3363, 0.8643], ["O", 0.1542, 0.7333, 0.723], ["O", 0.7873, 0.8948, 0.643], ["O", 0.5025, 0.9704, 0.4851], ["O", 0.2632, 0.1134, 0.607], ["Al", 0.3991, 0.8827, 0.9179], ["Al", 0.9325, 0.1383, 0.8025], ["Al", 0.4872, 0.2822, 0.8367], ["O", 0.2906, 0.6675, 0.5805], ["Al", 0.3493, 0.383, 0.7188], ["O", 0.7355, 0.1279, 0.6357], ["O", 0.9382, 0.5452, 0.4844], ["Al", 0.2203, 0.2573, 0.6243], ["O", 0.3274, 0.302, 0.6685], ["Al", 0.076, 0.0804, 0.9448], ["O", 0.9185, 0.7688, 0.5449], ["O", 0.1737, 0.8757, 0.8045], ["Al", 0.6529, 0.7086, 0.5699], ["O", 0.1387, 0.567, 0.6499], ["O", 0.7436, 0.3052, 0.5711], ["O", 0.7843, 0.7551, 0.7919], ["O", 0.7192, 0.9506, 0.8502], ["O", 0.911, 0.6183, 0.6959], ["Al", 0.5646, 0.9905, 0.834], ["O", 0.4212, 0.5444, 0.6346], ["O", 0.4836, 0.5179, 0.9008], ["O", 0.9754, 0.9774, 0.4905], ["O", 0.5116, 0.9513, 0.8859], ["O", 0.686, 0.4765, 0.6437], ["Al", 0.2649, 0.5392, 0.6155], ["O", 0.9316, 0.4314, 0.5574], ["Al", 0.8136, 0.6985, 0.7356], ["O", 0.5932, 0.74, 0.6255], ["O", 0.8325, 0.7492, 0.8999], ["O", 0.61, 0.7288, 0.871], ["O", 0.2973, 0.5215, 0.7393], ["Al", 0.8803, 0.2871, 0.5356], ["O", 0.9511, 0.9652, 0.9388], ["Al", 0.2017, 0.2079, 0.8693], ["O", 0.7917, 0.0696, 0.7761], ["O", 0.6048, 0.1811, 0.7208], ["O", 0.8721, 0.3405, 0.7061], ["Al", 0.531, 0.423, 0.6545], ["O", 0.1309, 0.6255, 0.447], ["O", 0.6379, 0.62, 0.9887], ["Al", 0.142, 0.2673, 0.781], ["O", 0.1484, 0.3378, 0.8923], ["O", 0.5593, 0.8966, 0.7887], ["Al", 0.5792, 0.4702, 0.7618], ["Al", 0.0687, 0.796, 0.768], ["O", 0.1188, 0.9232, 0.5729], ["O", 0.5616, 0.1469, 0.8139], ["O", 0.3611, 0.3769, 0.9883], ["Al", 0.2773, 0.9566, 0.5952], ["O", 0.8164, 0.2711, 0.4844], ["O", 0.2018, 0.5331, 0.9525], ["Al", 0.0601, 0.6735, 0.6792], ["Al", 0.6879, 0.8591, 0.8969], ["Al", 0.0323, 0.784, 0.5862], ["O", 0.5778, 0.6265, 0.7825], ["Al", 0.7657, 0.3692, 0.8372], ["Al", 0.9195, 0.5983, 0.5364], ["O", 0.1128, 0.1571, 0.8211], ["O", 0.7627, 0.5915, 0.5654], ["O", 0.155, 0.4184, 0.7998], ["O", 0.859, 0.2412, 0.8345], ["Al", 0.6478, 0.8425, 0.6642], ["Al", 0.8358, 0.4048, 0.7564], ["O", 0.9843, 0.5326, 0.8831], ["O", 0.6334, 0.6347, 0.4498], ["Al", 0.8033, 0.9249, 0.8036]]}, "structure_after_r2scan": {"lattice_angstrom": [[10.88, 0.0, 0.0], [0.0, 10.88, 0.0], [0.0, 0.0, 31.202]], "sites_fractional": [["Si", 0.0325, 0.0233, 0.4405], ["Si", 0.2347, 0.2324, 0.439], ["Si", 0.007, 0.5438, 0.4387], ["Si", 0.2425, 0.7216, 0.4382], ["Si", 0.5332, 0.0273, 0.4369], ["Si", 0.7467, 0.2311, 0.44], ["Si", 0.5333, 0.5277, 0.4358], ["Si", 0.7252, 0.7438, 0.4317], ["Si", 0.1168, 0.3794, 0.3995], ["Si", 0.3789, 0.1292, 0.3952], ["Si", 0.1358, 0.8755, 0.3976], ["Si", 0.3815, 0.6219, 0.3926], ["Si", 0.6391, 0.3774, 0.3958], ["Si", 0.882, 0.121, 0.3956], ["Si", 0.621, 0.8832, 0.3896], ["Si", 0.8735, 0.6371, 0.3907], ["Si", 0.0015, 0.2526, 0.351], ["Si", 0.2549, 0.0016, 0.3506], ["Si", 0.0057, 0.7585, 0.3495], ["Si", 0.2477, 0.4964, 0.3511], ["Si", 0.5048, 0.2554, 0.3508], ["Si", 0.7556, 0.002, 0.3486], ["Si", 0.4978, 0.752, 0.348], ["Si", 0.7543, 0.5019, 0.3488], ["Si", 0.125, 0.125, 0.3051], ["Si", 0.375, 0.375, 0.3051], ["Si", 0.125, 0.625, 0.3051], ["Si", 0.375, 0.875, 0.3051], ["Si", 0.625, 0.125, 0.3051], ["Si", 0.875, 0.375, 0.3051], ["Si", 0.625, 0.625, 0.3051], ["Si", 0.875, 0.875, 0.3051], ["Si", 0.0, 0.0, 0.2615], ["Si", 0.25, 0.25, 0.2615], ["Si", 0.0, 0.5, 0.2615], ["Si", 0.25, 0.75, 0.2615], ["Si", 0.5, 0.0, 0.2615], ["Si", 0.75, 0.25, 0.2615], ["Si", 0.5, 0.5, 0.2615], ["Si", 0.75, 0.75, 0.2615], ["Si", 0.125, 0.375, 0.2179], ["Si", 0.375, 0.125, 0.2179], ["Si", 0.125, 0.875, 0.2179], ["Si", 0.375, 0.625, 0.2179], ["Si", 0.625, 0.375, 0.2179], ["Si", 0.875, 0.125, 0.2179], ["Si", 0.625, 0.875, 0.2179], ["Si", 0.875, 0.625, 0.2179], ["Si", 0.0, 0.25, 0.1743], ["Si", 0.25, 0.0, 0.1743], ["Si", 0.0, 0.75, 0.1743], ["Si", 0.25, 0.5, 0.1743], ["Si", 0.5, 0.25, 0.1743], ["Si", 0.75, 0.0, 0.1743], ["Si", 0.5, 0.75, 0.1743], ["Si", 0.75, 0.5, 0.1743], ["Si", 0.125, 0.125, 0.1308], ["Si", 0.375, 0.375, 0.1308], ["Si", 0.125, 0.625, 0.1308], ["Si", 0.375, 0.875, 0.1308], ["Si", 0.625, 0.125, 0.1308], ["Si", 0.875, 0.375, 0.1308], ["Si", 0.625, 0.625, 0.1308], ["Si", 0.875, 0.875, 0.1308], ["Si", 0.9973, 0.002, 0.0848], ["Si", 0.2498, 0.2493, 0.085], ["Si", 0.0017, 0.4965, 0.0878], ["Si", 0.2521, 0.7494, 0.086], ["Si", 0.4953, 0.0071, 0.0841], ["Si", 0.745, 0.2456, 0.0842], ["Si", 0.4988, 0.5028, 0.0862], ["Si", 0.7528, 0.7455, 0.0874], ["Si", 0.1186, 0.3729, 0.042], ["Si", 0.3715, 0.1294, 0.0365], ["Si", 0.1285, 0.8757, 0.0434], ["Si", 0.3723, 0.6243, 0.0397], ["Si", 0.6235, 0.3791, 0.0423], ["Si", 0.8652, 0.1178, 0.0368], ["Si", 0.6097, 0.8574, 0.0477], ["Si", 0.8693, 0.6093, 0.0448], ["Si", 0.9628, 0.2791, 0.9993], ["Si", 0.2333, 0.0079, 0.9951], ["Si", 0.9783, 0.7561, 0.008], ["Si", 0.2551, 0.4807, 0.9965], ["Si", 0.4792, 0.289, 0.9963], ["Si", 0.8272, 0.971, 0.9753], ["Si", 0.5333, 0.715, 0.9969], ["Si", 0.7494, 0.4941, 0.9945], ["O", 0.0009, 0.1976, 0.5506], ["O", 0.9028, 0.4354, 0.8022], ["O", 0.7353, 0.4902, 0.935], ["O", 0.304, 0.2785, 0.4824], ["Al", 0.7299, 0.9952, 0.5912], ["Al", 0.4734, 0.665, 0.898], ["Al", 0.3881, 0.9111, 0.6851], ["O", 0.5424, 0.2683, 0.6373], ["O", 0.38, 0.8995, 0.5549], ["O", 0.7101, 0.9436, 0.9453], ["Al", 0.6579, 0.1662, 0.7702], ["Al", 0.5281, 0.9556, 0.5354], ["O", 0.2911, 0.0223, 0.7025], ["Al", 0.5918, 0.407, 0.916], ["O", 0.3411, 0.8447, 0.6353], ["O", 0.4787, 0.4721, 0.4802], ["O", 0.2621, 0.259, 0.7463], ["O", 0.4411, 0.4132, 0.7993], ["Al", 0.2939, 0.6815, 0.742], ["Al", 0.1321, 0.488, 0.903], ["O", 0.5403, 0.9668, 0.6722], ["O", 0.0914, 0.8221, 0.8771], ["Al", 0.6769, 0.6649, 0.8259], ["Al", 0.7805, 0.452, 0.5947], ["Al", 0.0142, 0.0431, 0.545], ["O", 0.9055, 0.4533, 0.6332], ["O", 0.4954, 0.7594, 0.9464], ["Al", 0.0974, 0.9656, 0.8455], ["O", 0.8608, 0.9933, 0.5572], ["O", 0.674, 0.7729, 0.716], ["O", 0.0422, 0.6209, 0.5769], ["O", 0.7745, 0.8229, 0.4724], ["O", 0.1825, 0.395, 0.5987], ["O", 0.8661, 0.3883, 0.9885], ["O", 0.4848, 0.3077, 0.5541], ["Al", 0.9761, 0.808, 0.9163], ["O", 0.495, 0.6818, 0.5574], ["O", 0.2986, 0.7469, 0.4858], ["O", 0.9295, 0.8332, 0.7304], ["O", 0.8562, 0.8488, 0.0034], ["O", 0.0066, 0.2152, 0.9551], ["O", 0.3449, 0.7626, 0.8831], ["Al", 0.2897, 0.5055, 0.8035], ["Al", 0.8561, 0.8857, 0.5126], ["Al", 0.9149, 0.9083, 0.6752], ["O", 0.6855, 0.3428, 0.7805], ["O", 0.0157, 0.7173, 0.9592], ["Al", 0.6009, 0.1333, 0.6673], ["O", 0.9996, 0.2103, 0.7555], ["Al", 0.5505, 0.7758, 0.7554], ["Al", 0.5994, 0.2295, 0.5832], ["O", 0.7428, 0.5306, 0.735], ["O", 0.3066, 0.6715, 0.7982], ["Al", 0.964, 0.205, 0.6989], ["O", 0.6615, 0.865, 0.5576], ["O", 0.1078, 0.2203, 0.6707], ["O", 0.6322, 0.1358, 0.4516], ["Al", 0.8271, 0.581, 0.898], ["Al", 0.2183, 0.7376, 0.8454], ["Al", 0.4279, 0.7021, 0.6135], ["O", 0.0183, 0.6606, 0.7937], ["Al", 0.0285, 0.5243, 0.8239], ["Al", 0.8188, 0.4877, 0.6795], ["O", 0.3481, 0.2241, 0.8549], ["O", 0.5531, 0.2877, 0.9509], ["O", 0.0163, 0.8047, 0.6437], ["O", 0.5041, 0.426, 0.7124], ["Al", 0.2443, 0.169, 0.6993], ["O", 0.1341, 0.127, 0.455], ["O", 0.3211, 0.9337, 0.961], ["Al", 0.427, 0.3459, 0.5064], ["Al", 0.0345, 0.4754, 0.6016], ["O", 0.7454, 0.5351, 0.8499], ["O", 0.9255, 0.06, 0.6845], ["O", 0.4147, 0.7772, 0.7209], ["O", 0.1922, 0.5713, 0.8552], ["O", 0.1446, 0.0619, 0.8915], ["Al", 0.3556, 0.74, 0.5358], ["O", 0.5966, 0.0784, 0.5613], ["O", 0.9521, 0.9752, 0.8193], ["O", 0.6182, 0.3352, 0.8649], ["O", 0.1526, 0.7368, 0.7218], ["O", 0.7811, 0.8863, 0.6409], ["O", 0.5003, 0.959, 0.4816], ["O", 0.2633, 0.1102, 0.6079], ["Al", 0.4018, 0.8811, 0.9194], ["Al", 0.9282, 0.1359, 0.8037], ["Al", 0.483, 0.2812, 0.8366], ["O", 0.2839, 0.666, 0.5824], ["Al", 0.3453, 0.3815, 0.719], ["O", 0.7092, 0.1156, 0.6274], ["O", 0.9338, 0.5514, 0.4839], ["Al", 0.2146, 0.2531, 0.6254], ["O", 0.3191, 0.2987, 0.6699], ["Al", 0.076, 0.0772, 0.9439], ["O", 0.9239, 0.7687, 0.5421], ["O", 0.1671, 0.8671, 0.8047], ["Al", 0.6457, 0.711, 0.574], ["O", 0.1364, 0.5654, 0.6508], ["O", 0.74, 0.3104, 0.5707], ["O", 0.7763, 0.7599, 0.7928], ["O", 0.7146, 0.9472, 0.8505], ["O", 0.909, 0.6223, 0.6957], ["Al", 0.5591, 0.9905, 0.8352], ["O", 0.4142, 0.5383, 0.6357], ["O", 0.4782, 0.5121, 0.9029], ["O", 0.9848, 0.9782, 0.4905], ["O", 0.5104, 0.9534, 0.8873], ["O", 0.6833, 0.4775, 0.6443], ["Al", 0.2594, 0.5347, 0.6161], ["O", 0.928, 0.4357, 0.5563], ["Al", 0.8159, 0.701, 0.7376], ["O", 0.5833, 0.7347, 0.6288], ["O", 0.8273, 0.7489, 0.9], ["O", 0.6037, 0.7289, 0.8708], ["O", 0.2932, 0.5202, 0.7393], ["Al", 0.876, 0.2895, 0.5355], ["O", 0.9497, 0.9646, 0.9394], ["Al", 0.1971, 0.2074, 0.8692], ["O", 0.7851, 0.0663, 0.7758], ["O", 0.6059, 0.1755, 0.7195], ["O", 0.8668, 0.3426, 0.7058], ["Al", 0.5311, 0.4235, 0.655], ["O", 0.1304, 0.6259, 0.4475], ["O", 0.6386, 0.6141, 0.9898], ["Al", 0.135, 0.2674, 0.7815], ["O", 0.1393, 0.3376, 0.8899], ["O", 0.5466, 0.8959, 0.7902], ["Al", 0.5724, 0.469, 0.7627], ["Al", 0.0618, 0.7929, 0.7672], ["O", 0.1158, 0.9247, 0.5726], ["O", 0.5534, 0.144, 0.8129], ["O", 0.3606, 0.3779, 0.9866], ["Al", 0.2728, 0.9557, 0.5946], ["O", 0.8145, 0.2709, 0.4844], ["O", 0.1951, 0.5278, 0.952], ["Al", 0.0566, 0.6781, 0.679], ["Al", 0.6818, 0.8616, 0.8977], ["Al", 0.0315, 0.7828, 0.5856], ["O", 0.5712, 0.6272, 0.7827], ["Al", 0.7648, 0.3652, 0.8372], ["Al", 0.916, 0.5995, 0.5365], ["O", 0.1116, 0.1543, 0.8211], ["O", 0.7604, 0.598, 0.567], ["O", 0.1476, 0.419, 0.7991], ["O", 0.8456, 0.2291, 0.8374], ["Al", 0.645, 0.8405, 0.6655], ["Al", 0.8271, 0.4018, 0.7562], ["O", 0.9778, 0.5347, 0.8823], ["O", 0.6295, 0.638, 0.45], ["Al", 0.8019, 0.9233, 0.8046]]}, "definitions": "The barrier for holes is the channel's valence edge less the insulator's, and that for electrons is the insulator's conduction edge less the channel's. By our own rule, the glass's valence edge passes over one filled level for every 20 anions, which in oxides usually puts it 0.2 to 0.7 eV under the highest, and with nitrogen can put it further. Its conduction edge passes over up to as many empty levels that are spread over fewer than ten atoms.", "notes_on_the_results": {"why_null": "The main method's barriers for holes are left null, as their mean misses the measurements on this pair by over 1 eV. So are any other method's that miss by as much, and any estimate that is made from them."}, "run_times": ["r²SCAN and HSE06 on the channel's crystal in our DFT code (8 atoms): 26 s on 16 vCPUs (Intel Xeon).", "melt, quench and vibrations of the glass with PET-MAD, 6 runs (125 atoms): 1,840 to 2,189 s each on 4 vCPUs (Intel Xeon).", "r²SCAN relaxation of the glass in our DFT code, 6 runs (125 atoms): 111 to 282 s each on 16 vCPUs (AMD EPYC, Intel Xeon).", "levels of the glass in our DFT code, once with HSE06 and twice with dielectric-dependent PBE0, 6 runs (125 atoms): 141 to 354 s each on 16 vCPUs (AMD EPYC, Intel Xeon).", "melt and quench of the insulator on the channel with PET-MAD, 10 runs (239 atoms): 743 to 2,150 s each on 16 vCPUs (AMD EPYC, Intel Xeon).", "r²SCAN dynamics of the stack in our DFT code, 390 runs (239 atoms): 314 to 3,130 s each on 16 vCPUs (AMD EPYC, Intel Xeon).", "r²SCAN relaxation of the stack in our DFT code, 20 runs (239 atoms): 70 to 174 s each on 16 vCPUs (AMD EPYC, Intel Xeon)."]}